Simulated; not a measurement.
{"formula": "Ca(PF6)2", "space_group": "P-4m2", "property": "large polarons", "method": {"name": "r²SCAN+rVV10, by Fröhlich's model and Feynman's solution of it, from the band masses, the Born charges and the vibrations at Γ, with the response to a field in r²SCAN", "program": "dft", "known_error": "In our tests on six simple semiconductors and halides, the electrons' coupling lay within 20% of the value that follows from measurements in five (listed by Devreese, arXiv:cond-mat/0004497) and was half of it in CuCl (whose measured phonon we took from memory), and holes, edges of d or f bands and compounds of Pb, Bi or Po weren't tested."}, "notes": ["Masses are in electron masses, at the polar phonons' energy from each band edge, and α is the Fröhlich coupling. The model leaves out short-range forces, which can trap a carrier whatever its α.", "The remaining notes are on the crystal's structure and ground state.", "The gap of a halide in r²SCAN+rVV10 is typically 25 to 35% too narrow, by our tests."], "caution": "Some of these results are doubtful; see the notes after them.", "values": {"electron_frohlich_coupling": null, "electron_polaron_binding_meV": null, "electron_polaron_mass_m_e": null, "hole_frohlich_coupling": null, "hole_polaron_binding_meV": null, "hole_polaron_mass_m_e": null, "mean_longitudinal_polar_phonon_meV": null}, "structure": {"cell": {"a": 5.118, "c": 7.268}, "sites": [["Ca", "1a", 0, 0, 0], ["P", "2g", 0, 0.5, 0.2537], ["F", "2g", 0, 0.5, 0.0209], ["F", "2g", 0, 0.5, 0.4674], ["F", "8l", 0.2203, 0.2743, 0.2398]], "relaxed_in": "r²SCAN+rVV10", "starting_structure": "a calculated one, made by putting other elements into a structure from the Materials Project or the Crystallography Open Database and relaxing it with the learned potential PET-OMat"}, "ground_state": {"method": "r²SCAN+rVV10", "program": "dft", "energy_above_hull_meV_per_atom": 21, "magnetic_order": "none"}, "notes_on_the_results": {"notes": ["A vibration at Γ is imaginary, at 56i cm⁻¹, so the crystal would distort. That vibration's kinetic energy is 98% F.", "ε∞ is 1.86. What follows is for the undistorted crystal, and leaves out any vibration that stays imaginary with the long wave's own field. By the others, 1/ε∞ − 1/ε₀, as a mean over directions, is 0.291. The longitudinal polar modes that screen most lie between 24 and 119 meV. One mean stands for them only roughly. Of all this, only ε∞ counts as a value.", "Electrons, at Γ: the conductivity mass is 0.65, and α uses ⟨√m⟩² = 0.65. Summed over the polar modes, α is 4.09, and with a mean phonon of 51 meV the length √(ħ/2mω) is 10.8 Å. The polaron is bound by 220 meV, and its mass is 1.7. None of these numbers for the electrons counts as a value, since the crystal would distort.", "Holes, at M: the conductivity mass is 4.3, and α uses ⟨√m⟩² = 5.8. Summed over the polar modes, α is 12.49, and with a mean phonon of 50 meV the length √(ħ/2mω) is 3.6 Å. The polaron is bound by 975 meV, and its mass is 1900. By direction and band, the masses run from about 3.1 to 18 or more, so one mass stands for them only roughly. The polaron's binding and mass are unsure, since so strongly coupled a carrier may well trap itself and hop, which a large polaron's model doesn't describe. None of these numbers for the holes counts as a value, since the crystal would distort, and since in r²SCAN+rVV10 another valley at Γ, or a flat stretch of the band, lies within 0.05 eV of their edge, and the model leaves that out."]}, "run_times": {"this_property": ["r²SCAN+rVV10 finite-difference Γ-point phonons with their ground state (15 atoms, 64 k-points): 36 s on 16 vCPUs (AMD EPYC).", "r²SCAN DFPT permittivity and Born charges with their ground state (15 atoms, 64 k-points, further k-points of its own for the field's response): 10 s on 16 vCPUs (AMD EPYC).", "r²SCAN+rVV10 single point with band energies, 2 runs (15 atoms, 64 k-points, bands at 49 k-points): 6 to 8 s each on 16 vCPUs (AMD EPYC).", "r²SCAN+rVV10 single point with band energies, 2 runs (15 atoms, 64 k-points, bands at 3 k-points): 8 s each on 4 vCPUs (AMD EPYC).", "Together these used 17 vCPU-minutes."]}}